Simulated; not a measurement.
{"formula": "SnCl2", "space_group": "Pnma", "property": "relaxed structure and ground state", "method": {"name": "rev-vdW-DF2", "program": "VASP 6.6.1", "in_general": "The crystal is relaxed with density functional theory in VASP, a plane-wave PAW code, using rev-vdW-DF2, a nonlocal van der Waals functional, with spin. DFT starts from a learned potential's guess (PET-MAD or PET-OMat) where that lies near the starting structure, and from the starting structure too where the guess goes far. A few collinear magnetic orders are tried wherever a moment survives, and the relaxation keeps the starting symmetry unless such an order lowers it. All this is at 0 K, for perfectly ordered crystals, without zero-point energy, spin–orbit coupling or a Hubbard U. VASP gives the energies, forces and stresses, and our own optimiser moves the atoms and the cell, with the stress corrected for the finite cutoff."}, "values": {"volume_Å3_per_atom": 26.1, "density_g_per_cm3": 4.02, "formation_energy_eV_per_atom": -1.196, "band_gap_eV": 3.06, "least_direct_gap_eV": 3.28, "magnetic_order": "none"}, "structure": {"cell": {"a": 7.743, "b": 4.38, "c": 9.236}, "sites": [["Sn", "4c", 0.2319, 0.25, 0.0765], ["Cl", "4c", 0.0198, 0.25, 0.845], ["Cl", "4c", 0.1427, 0.25, 0.4208]], "relaxed_in": "rev-vdW-DF2", "starting_structure": "a measured one from the Crystallography Open Database", "before_relaxation": {"space_group": "Pnma", "cell": {"a": 7.793, "b": 4.43, "c": 9.207}, "sites": [["Sn", "4c", 0.231, 0.25, 0.074], ["Cl", "4c", 0.022, 0.25, 0.845], ["Cl", "4c", 0.144, 0.25, 0.425]]}}, "measured": ["Measured at an unlisted temperature: a = 7.793 Å, b = 4.430 Å and c = 9.207 Å (Acta Crystallographica 14, 1002, 1961; COD 2310517). The relaxed volume is 1.4% smaller. In the measured cell, the relaxed fractional coordinates put every atom within 0.04 Å of its measured place."], "notes_on_the_results": {"notes": ["Relaxed SnCl₂: space group Pnma, 12 atoms in the primitive cell, 26.10 Å³ per atom, 4.02 g/cm³", "Neighbours: Sn has 7 Cl at 2.70 to 3.25 Å [2 more Cl at 3.83 Å]. Cl1 has 3 Sn (1 at 2.70 and 2 at 3.02 Å). Cl2 has 4 Sn (2 at 2.79, 1 at 3.18 and 1 at 3.25 Å, the nearest two 103° apart).", "The strongest bonds, judged by their lengths, form layers, and the shortest contact between those is Sn–Cl at 3.25 Å.", "Formation energy: −1.196 eV per atom, from grey Sn (space group Fd-3m) and Cl₂ molecules.", "Magnetism: no moments survive from a start with parallel spins.", "Band gap (rev-vdW-DF2): 3.06 eV, indirect, from a point near k = (0, 0.38, 0) to the zone-boundary point k = (0.5, 0, 0.5). The least direct gap is 3.28 eV, at a point near k = (0.43, 0, 0.26). Here k is in the reciprocal axes of the conventional cell."]}, "run_times": {"this_calculation": ["VASP, rev-vdW-DF2 single point (12 atoms, 16 k-points, spin-polarised, light settings): 61 s on 16 vCPUs (AMD EPYC).", "The learned potential PET-OMat, finite-difference Hessian to precondition DFT's relaxation, 2 runs (12 atoms): 10 to 11 s each on 4 vCPUs (AMD EPYC).", "VASP, rev-vdW-DF2 relaxation, 2 runs (12 atoms): 3.4 min (72 k-points, 3 steps) and 4.4 min (16 k-points, 7 steps) on 16 vCPUs.", "VASP, rev-vdW-DF2 single point with band energies (12 atoms, 36 k-points, bands at 105 k-points): 2.8 min on 16 vCPUs (AMD EPYC).", "Together these used 3.1 vCPU-hours."]}}